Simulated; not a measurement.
{"formula": "YTiSi2O7", "space_group": "C2", "property": "effective masses", "method": {"name": "r²SCAN+U without spin–orbit coupling or phonons, as the bare bands' conductivity masses, averaged over each edge's carriers at 300 K", "program": "The DFT code and BoltzTraP2 26.3.1"}, "notes": ["A carrier's mass is the harmonic mean over directions.", "The distance to the next band is the least at one k-point, among the states within 0.1 eV of the edge.", "A density-of-states mass is that of one band with both spins which would hold as many carriers.", "The moments are held in their order, which a real crystal may have lost at 300 K. Another order, even of nearly the same energy, can halve or double a heavy mass.", "Values are capped at 50 mₑ. A heavier mass is only rough, and the interpolation's noise can make it far too light.", "These masses can depend strongly on the U, and with the same U two codes differed by a quarter in one of our tests. Real carriers in such a crystal may hop as small polarons, which are left out.", "Coordinates of k are in the reciprocal axes of the conventional cell.", "The remaining notes are on the crystal's structure and ground state.", "r²SCAN+U can choose the wrong magnetic order, or give one to a crystal that really has none.", "A U can give moments to a compound with one d electron that really has none, as it does the metal SrVO₃, and VO₂, whose ions really pair."], "caution": "Some of these results are doubtful; see the notes after them.", "structure": {"cell": {"a": 6.653, "b": 8.604, "c": 4.641, "beta": 100.57}, "sites": [["Y", "2a", 0, 0, 0], ["Ti", "2a", 0, 0.614, 0], ["Si", "4c", 0.2206, 0.293, 0.4142], ["O", "2b", 0, 0.2433, 0.5], ["O", "4c", 0.1187, 0.8003, 0.2797], ["O", "4c", 0.2104, 0.453, 0.228], ["O", "4c", 0.2354, 0.6463, 0.791]], "relaxed_in": "r²SCAN+U (U = 1.4 eV on Ti)", "starting_structure": "a calculated one from the Alexandria database"}, "values": {"electron_mass_mₑ": 30, "electron_masses_by_direction_mₑ": {"normal to the ab plane": 22, "along b": 37, "along a": 39}, "electron_density_of_states_mass_mₑ": 13, "effective_density_of_conduction_states_at_300_K_per_cm3": 1.2e+21, "conduction_bottom_at": "zone-boundary point k = (0, 1, 0)", "distance_to_the_next_conduction_band_of_its_spin_eV": 0.0, "distance_to_the_conduction_bottom_of_the_other_spin_eV": 0.62, "hole_mass_mₑ": 30, "hole_masses_by_direction_mₑ": {"at 2° from the normal to the ab plane": 18, "along b": 32, "at 2° from a": "over 50"}, "hole_density_of_states_mass_mₑ": 18, "effective_density_of_valence_states_at_300_K_per_cm3": 1.9e+21, "valence_top_at": "near k = (0.23, 0.61, 0.45)", "distance_to_the_next_valence_band_of_its_spin_eV": 2.47, "distance_to_the_valence_top_of_the_other_spin_eV": 2.56}, "ground_state": {"method": "r²SCAN+U", "program": "dft", "energy_above_hull_meV_per_atom": 0, "magnetic_order": "ferromagnetic", "kind_of_order_is_decided_in_this_method": false}, "notes_on_the_results": {"notes": ["Holes, whose edge lies at a point near k = (0.23, 0.61, 0.45): 17.8 mₑ at 2° from the normal to the ab plane, 32.3 along b and 76 at 2° from a, with a harmonic mean of 29.9. Their density-of-states mass, that of one band with both spins which would hold as many carriers as all their valleys do, is 18.0 mₑ. At the edge's own wavevector, the next band of its spin lies 2.87 eV lower. Among the states within 0.1 eV of the edge, that vertical distance falls to about 2.47 eV. The other spin's edge lies about 2.56 eV lower.", "The remaining notes are on the crystal's structure and ground state.", "The magnetic order is undecided, since the lowest states are too close to rank with confidence.", "The gap depends on the order: in r²SCAN+U and on the same k-points, another state, with opposed spins and no net moment, has a gap that is 0.08 eV wider."], "on_the_method": {"known_error": "We have no test on magnets or on bands as narrow as its electrons' and holes', whose masses depend strongly on the functional and the U, and whose real carriers often hop as small polarons."}}, "run_times": {"this_property": ["r²SCAN+U single point with band energies, 5 runs (11 atoms, 360 k-points, spin-polarised): from 15 s (bands at 1 k-point) to 35 s (bands at 320 k-points) on 16 vCPUs (AMD EPYC), summing to 2.0 min.", "BoltzTraP2, band interpolation and Boltzmann transport (11 atoms, 3 bands, 192 irreducible k-points): 3 s on 4 vCPUs (AMD EPYC).", "Together these used 32 vCPU-minutes."]}}